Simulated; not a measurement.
{"formula": "Mg30ZnNbO32", "space_group": "P4/mmm", "property": "band gap", "method": {"name": "HSE06, without phonons or spin–orbit coupling", "program": "dft", "known_error": "In our one test on a magnet of a 4d or 5d metal HSE06's gap was about 2 eV wider than the measured one, and in 44 magnetic insulators of 3d metals it missed by 0.7 eV on average."}, "notes": ["Whether the gap is direct is left open, since the calculated cell is nearly 32 copies of a smaller one, whose bands it folds together.", "The remaining notes are on the crystal's structure and ground state.", "r²SCAN can choose the wrong magnetic order, or give one to a crystal that really has none."], "caution": "The crystal's structure or ground state is in some doubt; see the notes after the results.", "structure": {"cell": {"a": 8.454, "c": 8.448}, "sites": [["Mg", "1a", 0, 0, 0], ["Mg", "1b", 0, 0, 0.5], ["Mg", "2e", 0, 0.5, 0.5], ["Mg", "2f", 0, 0.5, 0], ["Mg", "4j", 0.2499, 0.2499, 0], ["Mg", "4k", 0.248, 0.248, 0.5], ["Mg", "8s", 0.2498, 0, 0.2497], ["Mg", "8t", 0.2477, 0.5, 0.2478], ["Zn", "1c", 0.5, 0.5, 0], ["Nb", "1d", 0.5, 0.5, 0.5], ["O", "2g", 0, 0, 0.2497], ["O", "2h", 0.5, 0.5, 0.2385], ["O", "4i", 0, 0.5, 0.2488], ["O", "4l", 0.2492, 0, 0], ["O", "4m", 0.2483, 0, 0.5], ["O", "4n", 0.2448, 0.5, 0], ["O", "4o", 0.2376, 0.5, 0.5], ["O", "8r", 0.2504, 0.2504, 0.25]], "relaxed_in": "r²SCAN", "starting_structure": "a calculated one from the Materials Project"}, "values": {"band_gap_eV": 2.02, "gap_type": null, "least_direct_gap_eV": null}, "ground_state": {"method": "r²SCAN", "program": "dft", "energy_above_hull_meV_per_atom": 64, "band_gap_eV": 1.28, "magnetic_order": "ferromagnetic", "kind_of_order_is_decided_in_this_method": false}, "notes_on_the_results": {"notes": ["The remaining notes are on the crystal's structure and ground state.", "The magnetic order is undecided, since the lowest states are too close to rank with confidence. The spins lie 8.4 Å or more apart and hardly couple, so they would be paramagnetic at all but the lowest temperatures.", "The gap depends on the order: in r²SCAN and on the same k-points, another state, with opposed spins and no net moment, has a gap that is 0.08 eV wider."]}, "run_times": {"this_property": ["HSE06 single point with band energies (64 atoms, 8 k-points, bands at 2 k-points, spin-polarised): 66 s on 32 vCPUs (Intel Xeon)."]}}